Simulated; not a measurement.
{"formula": "Pd2Si", "space_group": "P-62m", "property": "sound speeds, the Debye temperature, and rough estimates of the thermal conductivity", "method": {"name": "Christoffel's equation for sound, starting from the crystal as relaxed in revTPSS", "program": "VASP 6.6.1", "run_in": "revTPSS", "by_quantity": ["Debye temperature, longitudinal speed of sound, transverse speed of sound: revTPSS, from the elastic constants"], "in_general": "The elastic constants, from strained cells in the ground state's own method, give the speeds and the Debye temperature. Cahill's model gives the conductivity of a glass, and Slack's formula a rough one for the crystal, with no scattering calculated and the anharmonicity guessed from Poisson's ratio. In our test on 51 measured crystals, with r²SCAN's elastic constants, Slack's was typically off by a factor of 2.6, either way. The ground state's own program gives the stresses. Our own scripts fit the elastic constants to them, and apply the published formulas."}, "values": {"longitudinal_sound_speed_of_a_polycrystal_in_km/s": 5.48, "shear_sound_speed_of_a_polycrystal_in_km/s": 2.51, "Debye_mean_of_the_sound_speeds_in_km/s": 2.75, "highest_sound_speed_in_any_direction_in_km/s": 5.95, "lowest_sound_speed_in_any_direction_in_km/s": 1.72, "acoustic_impedance_of_a_polycrystal_in_MRayl": 52.8, "Debye_temperature_from_the_elastic_constants_in_K": 341, "least_lattice_thermal_conductivity_at_300_K_by_Cahill's_model_in_W/(m_K)": 0.9, "lattice_thermal_conductivity_at_300_K_by_Slack's_formula_in_W/(m_K)": null}, "structure": {"cell": {"a": 6.499, "c": 3.406}, "sites": [["Pd", "3f", 0.3942, 0, 0], ["Pd", "3g", 0.7353, 0, 0.5], ["Si", "1a", 0, 0, 0], ["Si", "2d", "1/3", "2/3", 0.5]], "relaxed_in": "revTPSS", "starting_structure": "a measured one from the Crystallography Open Database"}, "notes_on_the_results": {"notes": ["Sound, from the elastic constants by VASP's revTPSS: in a polycrystal 5.48 km/s lengthwise and 2.51 in shear, from a bulk modulus of 209 GPa, a shear modulus of 60.6 GPa and a density of 9.63 g/cm³. Its acoustic impedance is 52.8 MRayl.", "The three waves' speeds in km/s are 5.41, 3.49 and 2.30 along a; 4.75, 3.49 and 3.49 along c. Over all directions they range from 1.72 to 5.95.", "Debye temperature: 341 K, from a mean speed of 2.75 km/s, which is over the single crystal's directions and weights the slowest waves most.", "Cahill's model gives 0.90 W/(m K) at 300 K for the conductivity that its lattice would have as a glass, which is roughly the least that it could have.", "In revTPSS it is a metal, whose electrons carry and scatter heat, so Slack's estimate is left out."]}, "run_times": {"this_calculation": ["The learned potential PET-OMat, finite-difference Hessian to precondition DFT's relaxation, 4 runs (9 atoms): 16 to 17 s each on 4 vCPUs (AMD EPYC), summing to 66 s.", "VASP, revTPSS relaxation in a fixed cell for the elastic constants, 2 runs (9 atoms, 1,377 k-points): 5.3 min (3 steps) and 6.3 min (2 steps) on 16 vCPUs.", "VASP, revTPSS relaxation in a fixed cell for the elastic constants, 2 runs (9 atoms, 1,377 k-points, 3 steps): 15 min each on 32 vCPUs (AMD EPYC).", "Together these used 19 vCPU-hours."]}}